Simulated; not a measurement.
{"formula": "BaTiO3", "space_group": "P4mm", "property": "a dopant's or impurity's charge states, levels and formation energy", "of": {"defect": "Er on Ti's site"}, "series": ["Guests on Ti's site in BaTiO3 (P4mm)", "Er on Ti's site in different crystals"], "results": {"r²SCAN": {"method": {"name": "r²SCAN supercell at one k-point, searched from several starting structures in PBEsol, corrected for its size, and set against HSE06's band edges, with the energies of the states that are stable or nearly so from a larger supercell of 130 atoms, with the 4f electrons of Er held in the core, as many as Er³⁺ has", "program": "VASP 6.6.1 for the supercells and the alignment of the band edges, and our DFT code for the host's permittivities, gap in HSE06 and competing phases, with our own scripts for the search, the relaxations and the size correction", "known_error": "As it's run here, 23 levels of single acceptors were 0.20 eV from measured ones on average, or 48% of their mean depth, and mostly too deep. It gave no value for 1 more, which may be the harder ones. The tests of the method as it's run here weren't blind: the calculation, and our rules for which values count, were refined after results on those cases had been seen, though nothing was fitted to them. With earlier builds and no larger supercell, a blind test missed our pass mark on 15 acceptors, whose depths were 0.20 eV from measured ones on average (75% of the mean depth), and mostly too large. Any level at which the 4f shell of Er gains or loses an electron is missing, and so is any charge that needs one. Localised holes have come out as much as 0.8 eV too deep, which for Zn in Ga₂O₃ was 108% of the measured depth. Formation energies were checked only for 8 interstitial 3d metals in Si, and were 0.43 eV (16%) from measured ones on average, and mostly too low.", "formation_energies": "They are VASP's, all raised by 0.51 eV, which is our DFT code's difference from it on single points at a charge of −1, each with its own elements. That is because VASP's PAW files here are lighter. The codes' difference can change with the guest's valence and bonds, so at another charge most of that shift may not apply."}, "values": {"host_band_gap_in_HSE06_eV": 3.31, "stable_charges": [1, 0, -1], "transition_levels": [{"charges": "+1/0", "above_valence_band_eV": null, "below_conduction_band_eV": null}, {"charges": "0/-1", "above_valence_band_eV": null, "below_conduction_band_eV": null}], "formation_energy_with_fermi_level_at_valence_band_top_eV": {"+1": 2.17, "0": null, "-1": 2.66}, "formation_energy_with_fermi_level_in_mid_gap_eV": 1.01, "growth_for_these_energies": {"chemical_potentials_from_elements_at_0_K_eV": {"Er": 0.0, "Ti": 0.0}}, "unpaired_electrons_outside_4f_shells": {"+1": 0, "0": 1, "-1": 0}, "further_charges_may_be_stable": true}, "bader_charges": {"method": "Bader's partition of r²SCAN's density in our DFT code, on VASP's structures and spins, in units of e. They are usually much smaller than formal charges.", "by_the_cell's_charge": {"+1": {"atom_that_it_replaces": 2.3, "nearest_neighbours": [{"element": "O", "count": 6, "mean_charge": -1.22, "in_the_perfect_crystal": -1.29}]}, "−1": {"guest": 2.13, "atom_that_it_replaces": 2.3, "nearest_neighbours": [{"element": "O", "count": 6, "mean_charge": -1.32, "in_the_perfect_crystal": -1.29}]}}}, "second_code": {"method": "Our DFT code repeated the stable states in r²SCAN as single points on VASP's structures and spins, with its own PAW files and its own energies of the elements. It then searched each for a lower electronic state, with the spin free and the atoms held. The structures, the band edges, any change in a larger supercell and any hydrogen-like estimate are taken from the first calculation, so those aren't checked. For a localised carrier only the closed shell at its structure was repeated, since its energy is taken from that.", "formation_energy_from_the_elements_in_mid_gap": {"VASP_eV": 0.5, "dft_eV": 1.01, "difference_as_percent": 100.2}, "search_by_charge": {"+1": "It found no state more than 0.05 eV lower.", "−1": "It found no state more than 0.05 eV lower."}}}, "HSE06": {"method": {"name": "HSE06 supercell at one k-point, with the atoms relaxed from where r²SCAN left them after a search in PBEsol, and corrected for its size, with r²SCAN's changes of energy in a larger supercell of 130 atoms, with the 4f electrons of Er held in the core, as many as Er³⁺ has", "program": "Our DFT code, after the semilocal runs in VASP 6.6.1, with our own scripts for the search, the relaxations and the size correction", "known_error": "As it's run here, 22 levels of single acceptors were 0.12 eV from measured ones on average, or 29% of their mean depth. It gave no value for 2 more, which may be the harder ones. The tests of the method as it's run here weren't blind: the calculation, and our rules for which values count, were refined after results on those cases had been seen, though nothing was fitted to them. Any level at which the 4f shell of Er gains or loses an electron is missing, and so is any charge that needs one. It usually binds a localised hole less deeply than the study in r²SCAN does."}, "values": {"host_band_gap_eV": 3.35, "stable_charges": null, "transition_levels": [{"charges": "+1/-1", "above_valence_band_eV": null, "below_conduction_band_eV": null}]}}, "DD-RSH-CAM": {"method": {"name": "DD-RSH-CAM supercell at one k-point, with the atoms relaxed from where r²SCAN left them after a search in PBEsol, and corrected for its size, with r²SCAN's changes of energy in a larger supercell of 130 atoms, with the 4f electrons of Er held in the core, as many as Er³⁺ has", "program": "Our DFT code, after the semilocal runs in VASP 6.6.1, with our own scripts for the search, the relaxations and the size correction", "known_error": "As it's run here, 20 levels of single acceptors were 0.53 eV from measured ones on average, or 122% of their mean depth, and mostly too deep. We count that as a miss. It gave no value for 4 more, which may be the harder ones. The tests of the method as it's run here weren't blind: the calculation, and our rules for which values count, were refined after results on those cases had been seen, though nothing was fitted to them. Any level at which the 4f shell of Er gains or loses an electron is missing, and so is any charge that needs one. Localised holes have come out over 1 eV too deep, which for Li in MgO is over 150% of the measured depth."}, "values": {"host_band_gap_eV": 4.31, "stable_charges": null, "transition_levels": [{"charges": "+1/0", "above_valence_band_eV": null, "below_conduction_band_eV": null}, {"charges": "0/-1", "above_valence_band_eV": null, "below_conduction_band_eV": null}]}}}, "formation_energy_from_the_elements_in_mid_gap": {"about": "The guest comes from its element at 0 K, and any atom that it replaces returns to its own, so no compound limits their chemical potentials. The Fermi level is in the middle of HSE06's gap, and each method has its own lowest charge there. The elements have r²SCAN's structures and magnetic orders in each method, but for weak moments and moves worth under 0.05 eV, and any change that r²SCAN found in a larger supercell is added in each. Unless it's noted otherwise, the r²SCAN and rev-vdW-DF2 values are VASP's, shifted by our DFT code's difference from it on single points in r²SCAN. The HSE06 value comes from the same code and supercells as its levels, with no dispersion forces. The rev-vdW-DF2 value comes from single points in VASP on r²SCAN's structures and spins, at each charge within 0.5 eV of the lowest in r²SCAN. HSE06's and rev-vdW-DF2's formation energies haven't been checked against measurements. HSE06's value rests on elemental Ti, and a hybrid is poorly suited to a metal with partly filled d bands. The shift of VASP's values is 0.51 eV upwards. The 4f electrons of Er are held in the core, in the metal too, which may move all these values alike by some tenths of an eV.", "r²SCAN": {"program": "VASP, shifted towards our DFT code", "charge": -1, "energy_eV": 1.01}, "HSE06": {"program": "our DFT code", "charge": -1, "by_charge_with_fermi_level_at_valence_band_top_eV": {"−1": 2.61}}, "rev-vdW-DF2": {"program": "VASP, shifted towards our DFT code", "charge": -1, "energy_eV": 1.1}}, "explaining_quantities": {"about": "These are for the first supercell, and the charges that came out stable, except those whose energy is only an estimate. Each functional relaxes from the last one's structure, and stops once it's predicted to gain under 8 meV more (16 in r²SCAN, after its first step), so distances may be a few hundredths of an Å off its own minimum, or still the last one's. One k-point can split bonds that should be equal, by as much as 6% for a soft centre in a narrow gap, and so a splitting of that size doesn't show a real distortion. A guest's move off its site may be false too. Orbitals are Kohn–Sham ones at the supercell's one k-point, which misses the band edges, and count from that functional's own valence-band top with no correction for the cell's charge, so they aren't transition levels. The nearest atoms needn't all be bonded.", "host_band_edges_on_r²SCAN's_structure_with_the_mean_potentials_aligned": {"r²SCAN": {"valence_band_top_eV": 0.0, "conduction_band_bottom_eV": 2.18}, "HSE06": {"valence_band_top_eV": -0.72, "conduction_band_bottom_eV": 2.58}}, "r²SCAN": {"moments_and_shares": "within VASP's atomic spheres", "nearest_atoms_of_the_replaced_atom_Å": {"O": [1.85, 1.99, 1.99, 1.99, 2.0, 2.27]}, "by_charge": {"+1": {"nearest_atoms_Å": {"O": [2.12, 2.15, 2.15, 2.18, 2.22, 2.33]}, "guest_off_its_site_Å": 0.07, "largest_move_of_a_host_atom_Å": 0.67, "the_cell's_moment_μB": 0, "highest_filled_orbital": {"eV": -0.22, "percent_on_the_guest": 0}, "lowest_empty_orbital": {"eV": 2.6, "percent_on_the_guest": 2}}, "0": {"is_settled": false, "nearest_atoms_Å": {"O": [2.15, 2.15, 2.15, 2.17, 2.18, 2.25]}, "guest_off_its_site_Å": 0.08, "largest_move_of_a_host_atom_Å": 0.25, "percent_of_the_trapped_carrier_on_the_guest": 1}, "-1": {"no_atom_moved_in_this_functional": true, "nearest_atoms_Å": {"O": [2.15, 2.15, 2.15, 2.15, 2.17, 2.25]}, "guest_off_its_site_Å": 0.08, "largest_move_of_a_host_atom_Å": 0.24, "the_cell's_moment_μB": 0, "highest_filled_orbital": {"eV": -0.29, "percent_on_the_guest": 0}, "lowest_empty_orbital": {"eV": 2.63, "percent_on_the_guest": 1}}}}, "HSE06": {"moments_and_shares": "Hirshfeld's and Voronoi's, in our DFT code", "nearest_atoms_of_the_replaced_atom_Å": {"O": [1.8, 1.98, 1.99, 2.0, 2.0]}, "by_charge": {"+1": {"is_settled": false, "nearest_atoms_Å": {"O": [2.16, 2.17, 2.18, 2.25, 2.35]}, "guest_off_its_site_Å": 0.07, "largest_move_of_a_host_atom_Å": 0.72, "the_cell's_moment_μB": 0, "highest_filled_orbital": {"eV": -0.3, "percent_on_the_guest": 0}, "lowest_empty_orbital": {"eV": 3.94, "percent_on_the_guest": 0}}, "-1": {"is_settled": false, "nearest_atoms_Å": {"O": [2.17, 2.17, 2.17, 2.18, 2.18, 2.28]}, "guest_off_its_site_Å": 0.09, "largest_move_of_a_host_atom_Å": 0.29, "the_cell's_moment_μB": 0, "highest_filled_orbital": {"eV": -0.31, "percent_on_the_guest": 0}, "lowest_empty_orbital": {"eV": 3.84, "percent_on_the_guest": 1}}}}, "DD-RSH-CAM": {"moments_and_shares": "Hirshfeld's and Voronoi's, in our DFT code", "nearest_atoms_of_the_replaced_atom_Å": {"O": [1.78, 1.98, 1.99, 2.0, 2.01]}, "by_charge": {"+1": {"is_settled": false, "nearest_atoms_Å": {"O": [2.18, 2.18, 2.19, 2.26, 2.35]}, "guest_off_its_site_Å": 0.07, "largest_move_of_a_host_atom_Å": 0.76, "the_cell's_moment_μB": 0, "highest_filled_orbital": {"eV": -0.3, "percent_on_the_guest": 0}, "lowest_empty_orbital": {"eV": 4.92, "percent_on_the_guest": 1}}, "0": {"is_settled": false, "nearest_atoms_Å": {"O": [2.18, 2.18, 2.18, 2.19, 2.21, 2.29]}, "guest_off_its_site_Å": 0.09, "largest_move_of_a_host_atom_Å": 0.31, "the_cell's_moment_μB": 1, "moment_on_the_guest_μB": 0.0, "highest_filled_orbital": {"eV": -0.41, "percent_on_the_guest": 0}, "lowest_empty_orbital": {"eV": 2.64, "percent_on_the_guest": 0}}, "-1": {"is_settled": false, "nearest_atoms_Å": {"O": [2.18, 2.18, 2.18, 2.19, 2.19, 2.29]}, "guest_off_its_site_Å": 0.09, "largest_move_of_a_host_atom_Å": 0.31, "the_cell's_moment_μB": 0, "highest_filled_orbital": {"eV": -0.32, "percent_on_the_guest": 0}, "lowest_empty_orbital": {"eV": 4.83, "percent_on_the_guest": 1}}}}}, "structure": {"host": {"relaxed_in": "r²SCAN", "relaxed_by": "our DFT code", "cell": {"a": 3.972, "c": 4.113}, "sites": [["Ba", "1a", 0, 0, 0], ["Ti", "1b", 0.5, 0.5, 0.4818], ["O", "1b", 0.5, 0.5, 0.0394], ["O", "2c", 0.5, 0, 0.5223]], "starting_structure": "a measured one from the Crystallography Open Database"}, "defect_in_r²SCAN": {"supercell_vectors_Å": [[-3.972, -7.944, -4.113], [3.972, -7.944, 4.113], [-7.944, 3.972, 4.113]], "the_16_nearest_atoms_from_the_guest_by_charge_Å": {"+1": [["O", 0.02, 2.12, 0.09], ["O", -2.14, -0.02, 0.11], ["O", 2.15, -0.01, 0.08], ["O", 0.01, 0.05, -2.18], ["O", 0.02, -0.06, 2.22], ["O", 0.0, -2.29, -0.46], ["Ba", -1.97, 1.99, -1.99], ["Ba", 1.97, 2.03, -2.06], ["Ba", -1.98, 2.02, 2.1], ["Ba", 2.1, -1.91, -2.11], ["Ba", 1.97, 2.04, 2.11], ["Ba", 2.03, -1.97, 2.12], ["Ba", -2.11, -1.92, -2.09], ["Ba", -2.08, -1.96, 2.15], ["O", 0.01, -3.38, -1.51], ["Ti", -0.01, 3.99, -0.04]], "0, not settled": [["O", -0.01, 2.15, 0.1], ["O", 0.04, -2.15, 0.09], ["O", -2.15, -0.01, 0.07], ["O", 0.01, -0.01, -2.17], ["O", 2.18, 0.13, 0.07], ["O", 0.0, -0.01, 2.25], ["Ba", -1.99, 1.99, 2.05], ["Ba", 1.98, 2.0, -2.09], ["Ba", -2.02, -1.99, -2.06], ["Ba", -2.02, 1.99, -2.06], ["Ba", 1.97, -2.01, -2.09], ["Ba", 1.99, -2.01, 2.09], ["Ba", 1.98, 2.01, 2.11], ["Ba", -2.01, -2.02, 2.07], ["Ti", -0.04, 3.99, -0.09], ["Ti", -0.01, -4.0, -0.08]], "-1": [["O", -2.14, 0.0, 0.09], ["O", 0.01, -2.15, 0.1], ["O", 2.15, 0.0, 0.08], ["O", 0.02, 2.15, 0.1], ["O", 0.01, 0.0, -2.17], ["O", 0.01, 0.0, 2.25], ["Ba", -1.99, 1.99, -2.08], ["Ba", 1.99, 1.99, -2.08], ["Ba", -1.99, -1.99, -2.08], ["Ba", 1.99, -1.99, -2.08], ["Ba", -2.0, 2.01, 2.07], ["Ba", 2.01, -2.0, 2.07], ["Ba", 2.0, 2.01, 2.07], ["Ba", -2.02, -2.02, 2.08], ["Ti", 0.0, -4.0, -0.09], ["Ti", 4.0, 0.0, -0.09]]}}}, "notes": {"on all the methods": ["By its imaginary polar vibration the perfect crystal would distort at 0 K, and these numbers are for the undistorted form.", "Charges from +1 to −1 were calculated, in a supercell of 60 atoms whose images lie 9.8 Å apart. There, at one mean-value k-point, away from Γ, VASP relaxed 25 defect structures with PBEsol, and then, with r²SCAN, the best at each charge that the defect held. A relaxation stops, often at its first step in the second functional, once it is predicted to gain under 4 meV more in the first or 8 meV in the second (16 after its first step), and that gain is counted. One that runs out of steps may have up to 50 meV left. The size correction (after Kumagai and Oba) uses a static permittivity taken as 21 to over 200 by axis. In our DFT code's perturbation theory with r²SCAN a polar vibration is imaginary, at 130i cm⁻¹, so the crystal has no static permittivity of its own, and that vibration is taken as real and very soft. Of the structures in PBEsol, 4 began from random distortions, at a charge of −1. Where PBEsol left other forms near the best there, the lowest few were relaxed in r²SCAN too. Last, at +1, seven in PBEsol began with two of the host's O atoms joined, which led to a lower state at a charge of +1. That stage, with its finds carried to nearby charges, lowered the first supercell's own state by 0.99 eV at +1.", "The 4f electrons of Er are held in the core, so any band edge, level or trapping that they would bring is left out.", "This Er has no valence electron left to give once the defect's charge is −1, so at +1 the further holes are on the host's atoms.", "Only the nearest neighbours are listed, so longer bonds may be left out.", "Every value leaves out spin–orbit coupling, which in r²SCAN hardly changes the host's gap.", "The host was relaxed with its symmetry kept. On a coarser k-mesh that both codes took, VASP's gap with the supercell's PAW files differs from our DFT code's in HSE06 by −0.095 eV (−2.9%), and in DD-RSH-CAM by −0.104 eV (−2.4%). The conduction-band bottom is set by our DFT code's gap, so depths below it from VASP's cells would change by as much against VASP's own.", "DD-RSH-CAM's share of exact exchange comes from the electronic permittivity in r²SCAN, and wasn't made self-consistent. Fitted to the screening in the random-phase approximation on r²SCAN's bands, its inverse range is 1.45 Å⁻¹.", "The search can still miss a lower structure. In 91 settled defects of a random sample, twelve further random starting structures at each charge that they held lowered the least energy at some Fermi level by over 0.1 eV in 11, in r²SCAN's first supercell. The median of those falls was 0.4 eV (17% of the gap), and the largest 1.9 eV. Counting unstable charges too, 27 of 424 states fell by over 0.1 eV. This record's values include no such further random structures.", "To scale any error here, 0.1 eV is 3% of this crystal's gap in HSE06. The tests and other runs of ours that the methods' notes cite mostly used earlier builds of the programs."], "on r²SCAN": ["Aligned by the mean electrostatic potential, HSE06's valence-band top lies 0.73 eV below r²SCAN's, and its conduction-band bottom 0.40 eV above r²SCAN's, whose gap is 2.18 eV with the supercell's settings. Unless it is said below, a deep level stays put while those edges move, so its depth changes by that edge's shift.", "With r²SCAN, VASP also relaxed the states that are stable or nearly so in a larger supercell, of 130 atoms whose images lie 12.6 Å apart, and corrected them likewise. That changed their energies by −0.10 eV at +1, −0.08 eV at 0 with the hole trapped and +0.02 eV at −1. The results include those changes, while the structures and the relaxation that follows a capture are the first cell's. Any other charge takes the change of the nearest one that was repeated without a trapped carrier. Counting from the valence-band top, the first cell alone gave (+1/0) at 0.12 eV; (0/−1) at 0.25 eV. Not all of that is settled. A still larger cell might move (0/−1) by up to as much again, either way.", "The charges' crossing (+1/−1) lies 0.25 eV above the valence-band top.", "At a charge of −1, it has 6 O at 2.15 to 2.25 Å, where Ti had 6 O at 1.82 to 2.29 Å. At a charge of +1, it has 6 O at 2.12 to 2.33 Å, where Ti had 6 O at 1.82 to 2.29 Å, and two O have formed a bond of 1.52 Å. At a charge of 0 the defect has the localised hole. 57% of its orbital is on one O, with 22% in all on two more O nearby. The first O's 2 bonds to Ti, of 1.99 Å, lengthen by between 0.06 and 0.15 Å, and its 4 bonds to Ba, of 2.80 to 2.94 Å, change by between −0.01 and +0.03 Å.", "The following capture's numbers are only for information, and aren't settled, since the energy of one of its two charges isn't. At a charge of 0 the defect can capture an electron from the conduction-band bottom, which frees 2.96 eV. Of that relaxation, 0.28 eV is the correction for the cell's size, mostly for the ions' polarisation beyond it. The motion and its forces are only those within the cell. By the forces that set off that motion, the phonons' mean energy is 59 meV, and so the Huang–Rhys factor is 14. That makes the band 0.52 eV wide at half its height in the cold, and 0.57 eV at 300 K. The two states' parabolas cross 1.4 eV up, which is the classical barrier to capture without light. Any error in HSE06's gap passes into these energies.", "A hole traps itself beside it by 0.35 eV, and in the perfect crystal by perhaps 0.20 eV, so the defect hardly binds it, and the energy and levels at a charge of 0 aren't counted.", "These numbers aren't settled, and are only for information. With the Fermi level at the valence-band top, the formation energy came out at 2.31 eV at a charge of 0. A localised carrier's energy is from an orbital of the distorted cell without it, and moves with its band edge from r²SCAN to HSE06. Counted from the valence-band top, the runs put the level (+1/0) at 0.14 eV and the level (0/−1) at 0.35 eV.", "In such a compound of Ti, HSE06's gap may be too wide as well as too narrow, and the levels' depths err with it. The edges' error also passes into the formation energies of charged states, and of those with a shallow or localised carrier.", "The search didn't go past a charge of +1, at which two O are bonded to each other. Such a state can often take a further hole, so a higher charge may be stable.", "The formation energies count from the elements at 0 K, and not from a real growth, since a compound that limits that is held out so that predictions can be checked on it. So they don't tell how readily the defect forms, and may be below zero.", "Between the charges +1 and −1 this Er's Bader charge changes by only 0.01 e, so the carriers that make that difference probably lie mostly on the host's atoms."], "on HSE06": ["Our DFT code then relaxed the perfect cell and three of the defect's structures in HSE06, on the same lattice. The perfect cell's atoms moved by up to 0.03 Å, which gained 0.16 eV, and the defect's structures were given the same moves beforehand. The valence-band top and the gap of 3.35 eV are HSE06's by our DFT code for the crystal's own cell, whose atoms were relaxed likewise, but on a k-mesh and with its symmetry kept. That widened the gap by 0.04 eV.", "The study in r²SCAN has these doubts. A hole traps itself beside it by 0.35 eV, and in the perfect crystal by perhaps 0.20 eV, so the defect hardly binds it, and the energy and levels at a charge of 0 aren't counted. The hybrid started only from its structures, so a level beside a charge of 0 isn't settled here either.", "At each structure's end our DFT code searched for a lower electronic state, with the net spin free. The atoms were held in that search, so it can miss a state that is lower only once they have moved. For the states that count it found none more than 0.03 eV lower.", "With r²SCAN, VASP also relaxed the states that are stable or nearly so in a larger supercell, of 130 atoms whose images lie 12.6 Å apart, and corrected them likewise. That changed their energies by −0.10 eV at +1, −0.08 eV at 0 and +0.02 eV at −1. HSE06 wasn't run in that cell, and its energies at those charges are given the same changes. A still larger cell might move a level by up to as much again, either way. Any other charge takes the change of the nearest one that was repeated without a trapped carrier. Where its own hole is spread and not trapped, that state takes the change of the one without it.", "As the Fermi level rises through the gap, the defect's charge seems to go from +1 to −1. (+1/−1) isn't settled, and came out 0.40 eV above the valence-band top and 2.94 eV below the conduction-band bottom. It takes more than one electron at once, but there the charge 0 lies 0.10 eV higher, so near that a negative U isn't shown.", "Counting from the valence-band top, the study from r²SCAN's energies, in HSE06's gap of 3.31 eV on r²SCAN's structure, has (+1/0) unsettled at 0.14 eV; (0/−1) at 0.35 eV. That study's energy at a charge of 0 isn't plain r²SCAN's, whose self-interaction tends to spread a carrier. The trapped hole's energy is taken from its orbital, as calculated in the same structure without that carrier. Not all of that study's levels are settled.", "At a charge of −1, it has 6 O at 2.17 to 2.28 Å, where Ti had 6 O at 1.77 to 2.34 Å.", "The defect's own relaxation in HSE06 gained 0.22 eV at +1, 0.10 eV at 0 and 0.07 eV at −1. With self-interaction taken out, the study in r²SCAN traps a hole 0.35 eV from the valence-band top, at a charge of 0. Methods can differ by half an eV or more on such a carrier, even on one structure.", "The following capture's numbers are only for information, and aren't settled, since one of its two states isn't counted as stable. At a charge of 0 the defect can capture an electron from the conduction-band bottom, which frees 3.04 eV. The atoms then move, by 2.2 amu^½ Å in mass-weighted distance, and give 0.94 eV to phonons, so the emission peaks at 2.10 eV. Of that relaxation, 0.17 eV is the correction for the cell's size, mostly for the ions' polarisation beyond it. The motion and its forces are only those within the cell. By the forces that set off that motion, the phonons' mean energy is 58 meV, and so the Huang–Rhys factor is 16. That makes the band 0.55 eV wide at half its height in the cold, and 0.61 eV at 300 K. The two states' parabolas cross 1.2 eV up, which is the classical barrier to capture without light. Any error in HSE06's gap passes into these energies. This capture is at the level (0/−1), 0.31 eV above the valence-band top and 3.04 eV below the conduction-band bottom. That isn't among the levels above, since the state at a charge of 0 misses being stable by 0.10 eV where it comes nearest. In that state, with one unpaired electron and 67% of the atoms' spin on one O, it has 6 O at 2.17 to 2.28 Å, where Ti had 6 O at 1.77 to 2.34 Å.", "In such a compound of Ti, HSE06's gap may be too wide as well as too narrow, and the levels' depths err with it."], "on DD-RSH-CAM": ["Our DFT code then relaxed the perfect cell and three of the defect's structures in DD-RSH-CAM, on the same lattice. The perfect cell's atoms moved by up to 0.04 Å, which gained 0.24 eV, and the defect's structures were given the same moves beforehand. The valence-band top and the gap of 4.31 eV are DD-RSH-CAM's by our DFT code for the crystal's own cell, whose atoms were relaxed likewise, but on a k-mesh and with its symmetry kept. That widened the gap by 0.05 eV. DD-RSH-CAM's share of exact exchange falls from 100% at short range to 18% at long range, which is the inverse of the crystal's electronic permittivity, and is half way between at 0.3 Å. Where a band edge is made of d levels whose shell isn't full, DD-RSH-CAM's gap can be far too wide: by 1 to 3 eV in the monoxides from MnO to NiO (Liu et al., 2020, J. Phys.: Condens. Matter 32, 015502). In our tests it is 0.7 eV too wide in TiO₂, whose shell is empty, and in LiCoO₂, whose cobalt has no moment, it is 6.5 eV where HSE06 gives 4.2.", "The study in r²SCAN has these doubts. A hole traps itself beside it by 0.35 eV, and in the perfect crystal by perhaps 0.20 eV, so the defect hardly binds it, and the energy and levels at a charge of 0 aren't counted. The hybrid started only from its structures, so a level beside a charge of 0 isn't settled here either.", "At each structure's end our DFT code searched for a lower electronic state, with the net spin free. The atoms were held in that search, so it can miss a state that is lower only once they have moved. For the states that count it found none more than 0.03 eV lower.", "With r²SCAN, VASP also relaxed the states that are stable or nearly so in a larger supercell, of 130 atoms whose images lie 12.6 Å apart, and corrected them likewise. That changed their energies by −0.10 eV at +1, −0.08 eV at 0 and +0.02 eV at −1. DD-RSH-CAM wasn't run in that cell, and its energies at those charges are given the same changes. A still larger cell might move a level by up to as much again, either way. Any other charge takes the change of the nearest one that was repeated without a trapped carrier. Where its own hole is spread and not trapped, that state takes the change of the one without it.", "As the Fermi level rises through the gap, the defect's charge seems to go from +1 to 0, then −1. (+1/0) isn't settled, and came out 0.91 eV above the valence-band top and 3.40 eV below the conduction-band bottom. (0/−1) isn't settled, and came out 1.03 eV above the valence-band top and 3.28 eV below the conduction-band bottom.", "Counting from the valence-band top, the study from r²SCAN's energies, in HSE06's gap of 3.3 eV, has (+1/0) unsettled at 0.14 eV; (0/−1) at 0.35 eV. That puts (0/−1) 2.96 eV below HSE06's conduction-band bottom. That study's energy at a charge of 0 isn't plain r²SCAN's, whose self-interaction tends to spread a carrier. The trapped hole's energy is taken from its orbital, as calculated in the same structure without that carrier. Not all of that study's levels are settled.", "At a charge of −1, it has 6 O at 2.18 to 2.29 Å, where Ti had 6 O at 1.76 to 2.35 Å. At a charge of 0, with one unpaired electron and 75% of the atoms' spin on one O, it has 6 O at 2.18 to 2.29 Å, where Ti had 6 O at 1.76 to 2.35 Å.", "The defect's own relaxation in DD-RSH-CAM gained 0.31 eV at +1, 0.21 eV at 0 and 0.14 eV at −1. With self-interaction taken out, the study in r²SCAN traps a hole 0.35 eV from the valence-band top, at a charge of 0. Methods can differ by half an eV or more on such a carrier, even on one structure.", "The following capture's numbers are only for information, and aren't settled, since its level isn't. At a charge of 0 the defect can capture an electron from the conduction-band bottom, which frees 3.28 eV. The atoms then move, by 2.3 amu^½ Å in mass-weighted distance, and give 1.05 eV to phonons, so the emission peaks at 2.23 eV. Of that relaxation, 0.16 eV is the correction for the cell's size, mostly for the ions' polarisation beyond it. The motion and its forces are only those within the cell. By the forces that set off that motion, the phonons' mean energy is 58 meV, and so the Huang–Rhys factor is 18. That makes the band 0.58 eV wide at half its height in the cold, and 0.65 eV at 300 K. The two states' parabolas cross 1.2 eV up, which is the classical barrier to capture without light. Any error in DD-RSH-CAM's gap passes into these energies.", "The search can miss holes that are trapped on separate anions, and the hybrid was given a further start for them only where its notes say so, on one choice of atoms. So a state with several holes may lie lower than any here, by some tenths of an eV or more, which would move or add levels on the valence band's side."]}, "run_times": ["HSE06 single point, with a search for lower states, in our DFT code, 2 runs (60 atoms): 219 to 245 s each on 8 vCPUs (AMD EPYC, Intel Xeon).", "HSE06 relaxation, with a search for lower states, in our DFT code, 4 runs (60 atoms): 163 to 1,405 s each on 8 vCPUs (AMD EPYC, Intel Xeon).", "HSE06 band edges of the host in our DFT code (5 atoms): 8 s on 16 vCPUs (AMD EPYC).", "HSE06 relaxation of the host's own cell in our DFT code (5 atoms): 14 s on 8 vCPUs (AMD EPYC).", "HSE06 band edges of the host in our DFT code (5 atoms): 40 s on 8 vCPUs (Intel Xeon).", "DD-RSH-CAM single point, with a search for lower states, in our DFT code, 2 runs (60 atoms): 185 to 339 s each on 8 vCPUs (AMD EPYC, Intel Xeon).", "DD-RSH-CAM relaxation, with a search for lower states, in our DFT code, 4 runs (60 atoms): 299 to 2,192 s each on 8 vCPUs (AMD EPYC, Intel Xeon).", "DD-RSH-CAM band edges of the host in our DFT code (5 atoms): 9 s on 16 vCPUs (AMD EPYC).", "DD-RSH-CAM relaxation of the host's own cell in our DFT code (5 atoms): 21 s on 8 vCPUs (AMD EPYC).", "DD-RSH-CAM band edges of the host in our DFT code (5 atoms): 21 s on 8 vCPUs (AMD EPYC).", "HSE06 single point of a reference in our DFT code, 2 runs (2 atoms): 30 to 37 s each on 8 vCPUs (AMD EPYC).", "r²SCAN single point, with a search for lower states, in our DFT code, 4 runs (60 atoms): 29 to 91 s each on 8 vCPUs (AMD EPYC, Intel Xeon).", "r²SCAN single point of a reference in our DFT code, 2 runs (2 atoms): 5 to 6 s each on 8 vCPUs (AMD EPYC)."]}